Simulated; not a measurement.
{"material": "amorphous Ta₀.₉Si₀.₁O₂.₄₅ on Ge", "family": "amorphous insulators on silicon, germanium and other cubic channels", "design": {"channel": "Ge", "host": "Ta", "guest": "Si", "share": 0.1, "nitrogen": 0}, "what": "one cell of amorphous Ta₀.₉Si₀.₁O₂.₄₅", "formula": "Ta26O71Si3", "method": "Quenched from the melt with the learned potential PET-MAD, which also gave the vibrations, and relaxed with its cell in r²SCAN (our DFT code). The gap with vibrations is from one snapshot, so its difference from the gap at rest is noisy. A gap is at Γ. It passes over one filled level for every 20 anions, and up to as many empty ones that are spread over fewer than ten atoms. The optical permittivity is from r²SCAN in VASP.", "check_against_measurements": {"summary": "This method failed its check, against internal photoemission from one group on 12 channels and photoemission from seven groups on silicon. Between channels, a change in the insulator's conduction edge over the channel's valence edge was 0.68 eV off (root mean square), where 0.5 was allowed and predicting no change gives 0.70. A change of insulator was 0.69 eV off for electrons, against 0.64, and 0.87 for holes, against 0.92. Without silica, both were about twice as far off as predicting no change. Against internal photoemission, the conduction edges of insulators other than silica lay 0.5 eV too low on silicon, on average, and 0.5 eV too high on germanium. Barriers for holes were 0.7 eV too high on average, and Al₂O₃'s and HfO₂'s on silicon 0.9 to 2.3 eV too high. Nine of the alloy channels weren't compared, SiGe among them. The channel's gap, which the barrier for electrons subtracts, is unchecked, as are the density, the permittivity and the bonds.", "properties": {}}, "caveats": ["By our own rule, a cell is partly crystallised if its cations' strongest Bragg peak is over half a perfect crystal's. Glassy ones have 0.15 to 0.4 of it, and some lie between.", "The hybrid's gaps of these glasses can miss those of real films by about 2 eV either way. Silica's is 9.9 eV against a measured 8.9 (Afanas'ev and Stesmans, 2000)."], "quench_ps": 14.7, "partly_crystallised": false, "density_g_cm3": 5.889, "optical_permittivity_zz": 3.378, "gap_ev": {"r2scan": 3.999, "hse06": 5.053, "dielectric_dependent_pbe0": 6.253, "dielectric_dependent_pbe0_with_vibrations": 6.063}, "cations": {"Si": {"anions_around": 4.0, "median_bond_angstrom": 1.624}, "Ta": {"anions_around": 5.231, "median_bond_angstrom": 1.93}}, "largest_force_left_ev_angstrom": 0.051, "structure_from_learned_potential": {"lattice_angstrom": [[11.838, 0.0, 0.0], [0.0, 11.838, 0.0], [0.0, 0.0, 11.838]], "sites_fractional": [["O", 0.4168, 0.0432, 0.1018], ["Ta", 0.3964, 0.4861, 0.0898], ["Ta", 0.428, 0.1826, 0.0093], ["O", 0.5471, 0.6306, 0.6535], ["Ta", 0.4436, 0.9062, 0.8107], ["O", 0.2578, 0.1634, 0.998], ["O", 0.3413, 0.6525, 0.4432], ["Ta", 0.4672, 0.7278, 0.3858], ["O", 0.0557, 0.1517, 0.9884], ["O", 0.4178, 0.0068, 0.6953], ["Ta", 0.8163, 0.4273, 0.9633], ["O", 0.7768, 0.6945, 0.639], ["O", 0.501, 0.8212, 0.501], ["O", 0.7347, 0.8282, 0.4655], ["O", 0.3018, 0.5394, 0.9698], ["Ta", 0.4979, 0.935, 0.1805], ["O", 0.1412, 0.3833, 0.1069], ["O", 0.9824, 0.439, 0.2874], ["Ta", 0.943, 0.6688, 0.5822], ["O", 0.3339, 0.2172, 0.6495], ["O", 0.5961, 0.8572, 0.7039], ["Ta", 0.8575, 0.9434, 0.4948], ["O", 0.3108, 0.9496, 0.8984], ["O", 0.7656, 0.0336, 0.9174], ["O", 0.4106, 0.7476, 0.8231], ["O", 0.2053, 0.3374, 0.8429], ["O", 0.5988, 0.2586, 0.3275], ["O", 0.9878, 0.3723, 0.9227], ["O", 0.1793, 0.1137, 0.7766], ["Ta", 0.2362, 0.5489, 0.5286], ["O", 0.3006, 0.514, 0.2051], ["O", 0.0932, 0.6278, 0.5426], ["O", 0.8982, 0.0177, 0.0977], ["O", 0.7836, 0.3464, 0.2334], ["O", 0.631, 0.0891, 0.7296], ["O", 0.4561, 0.1656, 0.8615], ["Ta", 0.1988, 0.2781, 0.6928], ["O", 0.9008, 0.9585, 0.3459], ["Ta", 0.7957, 0.4055, 0.6559], ["O", 0.3884, 0.3349, 0.0339], ["O", 0.3948, 0.4696, 0.5519], ["O", 0.0515, 0.2321, 0.6456], ["O", 0.7944, 0.5778, 0.9016], ["Ta", 0.623, 0.1183, 0.3972], ["Ta", 0.7491, 0.6914, 0.3426], ["O", 0.9902, 0.7241, 0.7447], ["O", 0.5081, 0.5971, 0.0558], ["Ta", 0.5055, 0.4704, 0.6567], ["Ta", 0.495, 0.1605, 0.6815], ["O", 0.9518, 0.8246, 0.5497], ["Ta", 0.1311, 0.4948, 0.2401], ["O", 0.5319, 0.0156, 0.3227], ["O", 0.5702, 0.2085, 0.0877], ["Ta", 0.6312, 0.3241, 0.1805], ["O", 0.0953, 0.6303, 0.2006], ["O", 0.762, 0.8095, 0.8555], ["Ta", 0.1161, 0.3077, 0.9741], ["O", 0.8244, 0.259, 0.5979], ["O", 0.6825, 0.4112, 0.0396], ["O", 0.9757, 0.0521, 0.5392], ["O", 0.7826, 0.5605, 0.2599], ["O", 0.9286, 0.1399, 0.8121], ["Ta", 0.6364, 0.7442, 0.5915], ["Ta", 0.3185, 0.62, 0.8301], ["O", 0.8265, 0.2526, 0.0104], ["O", 0.654, 0.9432, 0.1495], ["Si", 0.7891, 0.7089, 0.9441], ["O", 0.9113, 0.5062, 0.6346], ["Ta", 0.0394, 0.7711, 0.8808], ["Ta", 0.8871, 0.1208, 0.9686], ["O", 0.8699, 0.6468, 0.4394], ["Si", 0.5756, 0.7045, 0.1037], ["Ta", 0.1846, 0.0464, 0.9092], ["Ta", 0.803, 0.9673, 0.2132], ["O", 0.896, 0.4796, 0.0916], ["O", 0.6647, 0.4578, 0.5936], ["O", 0.8264, 0.987, 0.6829], ["O", 0.193, 0.4097, 0.6102], ["Ta", 0.7078, 0.9549, 0.7911], ["O", 0.4941, 0.8109, 0.0757], ["O", 0.9228, 0.7331, 0.9824], ["Ta", 0.9197, 0.1424, 0.6533], ["O", 0.1866, 0.4857, 0.393], ["O", 0.7995, 0.8025, 0.244], ["O", 0.7782, 0.3756, 0.8064], ["O", 0.067, 0.9287, 0.9016], ["Si", 0.8643, 0.4559, 0.2235], ["O", 0.7415, 0.0967, 0.2755], ["O", 0.4286, 0.5047, 0.7924], ["O", 0.5181, 0.4275, 0.1963], ["O", 0.256, 0.6116, 0.6884], ["O", 0.588, 0.7024, 0.2438], ["O", 0.5347, 0.3159, 0.6996], ["O", 0.5626, 0.9502, 0.8946], ["O", 0.1776, 0.7035, 0.8929], ["O", 0.6992, 0.7135, 0.0469], ["O", 0.7407, 0.0607, 0.4917], ["O", 0.412, 0.836, 0.2825], ["O", 0.6145, 0.6515, 0.4394], ["O", 0.5292, 0.1498, 0.5269]]}, "structure_after_r2scan": {"lattice_angstrom": [[11.701, 0.171, 0.216], [0.171, 11.955, 0.212], [0.216, 0.212, 11.953]], "sites_fractional": [["O", 0.4114, 0.0475, 0.1042], ["Ta", 0.3951, 0.4871, 0.0856], ["Ta", 0.4263, 0.1864, 0.0087], ["O", 0.5463, 0.6335, 0.6493], ["Ta", 0.4438, 0.9073, 0.8133], ["O", 0.2531, 0.1661, 0.9984], ["O", 0.3438, 0.6501, 0.4409], ["Ta", 0.4696, 0.7305, 0.3877], ["O", 0.0513, 0.15, 0.9908], ["O", 0.4174, 0.0149, 0.7041], ["Ta", 0.8196, 0.4265, 0.9638], ["O", 0.7773, 0.696, 0.6403], ["O", 0.4981, 0.8207, 0.5022], ["O", 0.7366, 0.8308, 0.4661], ["O", 0.3032, 0.5433, 0.9664], ["Ta", 0.493, 0.9378, 0.1832], ["O", 0.1385, 0.3775, 0.1107], ["O", 0.9783, 0.4214, 0.2888], ["Ta", 0.9444, 0.674, 0.5868], ["O", 0.3381, 0.2271, 0.6532], ["O", 0.5993, 0.861, 0.7032], ["Ta", 0.8585, 0.9476, 0.4882], ["O", 0.3118, 0.9501, 0.9082], ["O", 0.767, 0.0298, 0.912], ["O", 0.4067, 0.7509, 0.8138], ["O", 0.202, 0.3381, 0.8437], ["O", 0.5877, 0.2545, 0.3253], ["O", 0.987, 0.3666, 0.9301], ["O", 0.1852, 0.1167, 0.7831], ["Ta", 0.2375, 0.547, 0.5273], ["O", 0.2939, 0.5085, 0.1999], ["O", 0.0988, 0.6342, 0.5443], ["O", 0.8957, 0.0126, 0.091], ["O", 0.7755, 0.345, 0.2353], ["O", 0.6344, 0.0886, 0.7281], ["O", 0.459, 0.1719, 0.862], ["Ta", 0.198, 0.2798, 0.6966], ["O", 0.9014, 0.9579, 0.3388], ["Ta", 0.8046, 0.4075, 0.6569], ["O", 0.3844, 0.3373, 0.0309], ["O", 0.3989, 0.4701, 0.5556], ["O", 0.0632, 0.2212, 0.6366], ["O", 0.7997, 0.5785, 0.9042], ["Ta", 0.6134, 0.1146, 0.3939], ["Ta", 0.7589, 0.6892, 0.3479], ["O", 0.9885, 0.7299, 0.7422], ["O", 0.5034, 0.6033, 0.0654], ["Ta", 0.5105, 0.4728, 0.6561], ["Ta", 0.4994, 0.1645, 0.6834], ["O", 0.9533, 0.8267, 0.5445], ["Ta", 0.1262, 0.4855, 0.2457], ["O", 0.5239, 0.0159, 0.3228], ["O", 0.5682, 0.2065, 0.0845], ["Ta", 0.6284, 0.3166, 0.1759], ["O", 0.0801, 0.6182, 0.2059], ["O", 0.7647, 0.8068, 0.855], ["Ta", 0.1202, 0.3028, 0.9815], ["O", 0.8323, 0.2602, 0.602], ["O", 0.6804, 0.4097, 0.0385], ["O", 0.9727, 0.0558, 0.5254], ["O", 0.7877, 0.5576, 0.2702], ["O", 0.9332, 0.1377, 0.8073], ["Ta", 0.6355, 0.7503, 0.5919], ["Ta", 0.3189, 0.6228, 0.824], ["O", 0.8185, 0.247, 0.0051], ["O", 0.6518, 0.9431, 0.1511], ["Si", 0.7912, 0.7065, 0.9464], ["O", 0.919, 0.5084, 0.6345], ["Ta", 0.0366, 0.777, 0.8749], ["Ta", 0.885, 0.1182, 0.9618], ["O", 0.88, 0.6502, 0.4417], ["Si", 0.5726, 0.7066, 0.1096], ["Ta", 0.1816, 0.0467, 0.915], ["Ta", 0.8011, 0.9645, 0.2102], ["O", 0.891, 0.4741, 0.0938], ["O", 0.6743, 0.4645, 0.5947], ["O", 0.8328, 0.9877, 0.6818], ["O", 0.1882, 0.413, 0.6136], ["Ta", 0.7114, 0.9532, 0.7912], ["O", 0.4926, 0.8166, 0.0812], ["O", 0.9242, 0.7314, 0.9821], ["Ta", 0.9276, 0.1395, 0.6481], ["O", 0.1848, 0.4864, 0.3961], ["O", 0.8028, 0.8018, 0.2445], ["O", 0.7822, 0.3835, 0.8075], ["O", 0.0652, 0.9323, 0.897], ["Si", 0.8608, 0.4488, 0.2259], ["O", 0.7354, 0.0937, 0.2699], ["O", 0.4353, 0.5052, 0.7932], ["O", 0.5123, 0.4192, 0.1909], ["O", 0.2594, 0.6082, 0.6862], ["O", 0.5859, 0.7028, 0.2473], ["O", 0.5439, 0.3162, 0.6934], ["O", 0.5635, 0.946, 0.8936], ["O", 0.1749, 0.7051, 0.886], ["O", 0.6986, 0.7114, 0.0497], ["O", 0.7345, 0.0582, 0.4866], ["O", 0.4075, 0.84, 0.2882], ["O", 0.6215, 0.6564, 0.4422], ["O", 0.5252, 0.1485, 0.5286]]}, "run_times": ["r²SCAN and HSE06 on the channel's crystal in our DFT code (8 atoms): 44 s on 16 vCPUs (Intel Xeon).", "melt, quench and vibrations of the glass with PET-MAD, 6 runs (100 atoms): 1,555 to 1,980 s each on 4 vCPUs (AMD EPYC).", "r²SCAN relaxation of the glass in our DFT code, 6 runs (100 atoms): 198 to 371 s each on 16 vCPUs (AMD EPYC, Intel Xeon).", "levels of the glass in our DFT code, once with HSE06 and twice with dielectric-dependent PBE0, 6 runs (100 atoms): 230 to 503 s each on 16 vCPUs (AMD EPYC, Intel Xeon).", "melt and quench of the insulator on the channel with PET-MAD, 10 runs (228 atoms): 847 to 4,644 s each on 16 vCPUs (AMD EPYC, Intel Xeon).", "r²SCAN relaxation of the stack in our DFT code, 10 runs (228 atoms): 261 to 422 s each on 16 vCPUs (AMD EPYC, Intel Xeon)."]}